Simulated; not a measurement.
{"formula": "Pd2PtAl3", "space_group": "P4/mmm", "property": "Bader charges", "method": {"name": "r²SCAN, with Bader's analysis of the density", "program": "our DFT code", "known_error": "In our tests on over 100 crystals, our DFT code's and VASP's mean charges of an element differed by 0.01 e in the median, and by about 0.3 e at most, in perchlorates, where our DFT code's match a calculation with all the electrons."}, "notes": ["Sites are numbered by element in the order of the structure's list, and are given only where an element's atoms differ by 0.05 e or more.", "A Bader charge is not an oxidation state: in a salt it's usually smaller, and in an alloy it also counts how the atoms share the space.", "Our own script averages the atoms' charges, and gives any maximum of the density on a bond between two like atoms of a non-metal or metalloid to those atoms.", "Electrons between the atoms, as in an electride, count as an atom's unless the density has a maximum there.", "The values leave out spin–orbit coupling."], "structure": {"cell": {"a": 3.061, "c": 9.145}, "sites": [["Pd", "2g", 0, 0, 0.333], ["Pt", "1a", 0, 0, 0], ["Al", "1d", 0.5, 0.5, 0.5], ["Al", "2h", 0.5, 0.5, 0.1671]], "relaxed_in": "r²SCAN", "starting_structure": "a calculated one from the Alexandria database"}, "values": {"mean_charges_e": {"Pd": -1.76, "Pt": -2.29, "Al": 1.94}, "charges_of_unlike_sites_e": {"Al1": 1.8, "Al2": 2.01}, "mean_basin_volumes_Å3": {"Pd": 21.6, "Pt": 24.3, "Al": 6.1}}, "ground_state": {"method": "r²SCAN", "program": "our DFT code", "energy_above_hull_meV_per_atom": 71, "magnetic_order": "none"}, "run_times": {"this_property": ["Our DFT code, r²SCAN single point with Bader charges (6 atoms, 1,014 k-points): 8 s on 4 vCPUs (AMD EPYC)."]}}